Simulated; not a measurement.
{"formula": "CuH", "space_group": "P6_3mc", "property": "the bulk modulus, at the volume where the RPA's energy is least", "method": {"name": "the RPA on the bulk modulus, starting from the crystal as relaxed in r²SCAN", "program": "VASP 6.6.1; our DFT code", "by_quantity": ["bulk modulus: RPA"], "in_general": "Exact exchange plus correlation in the random-phase approximation (RPA), on r²SCAN's orbitals, at five volumes, without vibrations. The ground state's own method gives the curve's shape. Against measurements listed by Goldzak et al. (2022) and Levämäki et al. (2014), it missed on average by 2% for seven simple insulators, 4% for ten nonmagnetic transition metals and 7% for five soft metals. r²SCAN missed by 3, 8 and 6%. VASP gives the exchange and correlation energies, or our DFT code for a soft metal, and in a check the other repeats them. Our own scripts choose the cells, combine and extrapolate the runs, and fit the curve.", "caveats": ["The error is judged from the energies' scatter and their changes with the settings, and from the error of the volume, on which a modulus depends steeply. It leaves out the RPA's own error."]}, "notes": ["VASP calculated the energy by the RPA, with exact exchange, on r²SCAN's orbitals, at 6.45, 7.12, 7.87, 8.70 and 9.62 Å³ per atom. The cell's shape changes as it does under a slight pressure in r²SCAN. At each volume, r²SCAN relaxed the atoms.", "The error is judged from the energies' scatter and their changes with the settings, and from the error of the volume, on which a modulus depends steeply. It leaves out the RPA's own error. The calculations went as far as 100 k-points."], "structure": {"cell": {"a": 2.83, "c": 4.539}, "sites": [["Cu", "2b", "1/3", "2/3", 0], ["H", "2b", "1/3", "2/3", 0.3802]], "relaxed_in": "r²SCAN", "starting_structure": "a measured one from the Crystallography Open Database"}, "values": {"bulk_modulus_by_the_RPA_in_GPa": 121}, "notes_on_the_results": {"notes": ["Bulk modulus by the RPA: 121 ± 10 GPa, at zero pressure and without vibrations. That is at 7.98 Å³ per atom, where its energy is least.", "From the same cells r²SCAN gives 119 GPa, at its own 7.87 Å³ per atom, and 112 at the RPA's volume. The two methods' own moduli differ by no more than the error, so this doesn't settle which is the larger.", "At those volumes the RPA's energy lies 163, 40, 0, 16 and 88 meV per atom above the lowest of them, and r²SCAN's figures are 138, 32, 0, 27 and 99.", "r²SCAN's curve is scaled and tilted to fit the RPA's energies, which scatter about it by 2.5 meV per atom. The symmetry is kept, so nothing here tests whether the crystal is stable."], "on_the_method": {"uncertainty_of_the_calculation": {"bulk modulus": "9 GPa"}}}, "run_times": {"this_calculation": ["Our DFT code, r²SCAN relaxation in a fixed cell, 7 runs (4 atoms, 1,352 k-points): from 4 s (2 steps) to 7 s (3 steps) on 4 vCPUs (AMD EPYC), summing to 35 s."]}}